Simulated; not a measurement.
{"formula": "ScMgZr2C", "space_group": "P4/mmm", "property": "relaxed structure and formation energy", "method": {"name": "r²SCAN", "program": "dft", "known_error": "On alloys and other crystals with few anions or none in our tests, it missed measured formation enthalpies by 0.05 eV per atom and volumes by 1.5% on average. Its competing phases and elements may have used any of our builds. Put on one zero, their energies agreed within 0.13 meV per atom in nine of ten, but about one magnetic run in fifty ended in another state."}, "notes": ["A learned potential took the relaxation's first steps, and DFT finished it. No distortion of lower symmetry was looked for, except any that an order of spins or orbitals brings, so the crystal may be unstable against one.", "The hull is built from a list of measured and predicted phases of these elements, in the same method. Most of those were relaxed by a learned potential and then loosely by DFT, which in a few left the potential's cell as it was.", "In our tests the cohesive energies of 22 transition metals missed by 0.4 eV per atom on average, and a compound carries its elements' errors in proportion.", "The states at the Fermi level are averaged over about 0.1 eV.", "Our list of phases has no other structure of this formula, so none was compared."], "structure": {"cell": {"a": 4.607, "c": 4.573}, "sites": [["Sc", "1a", 0, 0, 0], ["Mg", "1c", 0.5, 0.5, 0], ["Zr", "2e", 0, 0.5, 0.5], ["C", "1b", 0, 0, 0.5]], "relaxed_in": "r²SCAN", "before_relaxation": {"source": "a calculated one from the Alexandria database", "space_group": "P4/mmm", "cell": {"a": 4.619, "c": 4.573}, "sites": [["Sc", "1a", 0, 0, 0], ["Mg", "1c", 0.5, 0.5, 0], ["Zr", "2e", 0, 0.5, 0.5], ["C", "1b", 0, 0, 0.5]]}}, "values": {"formation_energy_eV_per_atom": -0.404, "energy_above_hull_meV_per_atom": 61, "cohesive_energy_eV_per_atom": 5.35, "band_gap_eV": 0.0, "states_at_fermi_level_per_eV_per_atom": 0.46, "unenhanced_sommerfeld_coefficient_mJ_per_K2_per_mol_of_atoms": 1.09, "density_g_per_cm3": 4.51, "volume_Å3_per_atom": 19.41, "magnetic_order": "none", "dimensions_of_bonding": 3, "is_polar": false, "nearest_neighbours_Å": {"Sc–C": 2.29, "Zr–C": 2.3, "Mg–Zr": 3.25}, "neighbours": {"Sc": "2 C at 2.29 Å (180° apart), 8 Zr at 3.25 Å and 4 Mg at 3.26 Å", "Mg": "8 Zr at 3.25 Å and 4 Sc at 3.26 Å [cuboctahedron]", "Zr": "2 C at 2.30 Å (180° apart), 4 Sc at 3.25 Å, 4 Mg at 3.25 Å and 4 Zr at 3.26 Å", "C": "2 Sc at 2.29 Å and 4 Zr at 2.30 Å [CSc₂Zr₄ octahedron]"}, "lowest_mixture_of_other_formulas": [{"formula": "Zr3C2", "space_group": "Fddd", "share_of_atoms": 0.5, "formation_energy_eV_per_atom": -0.885, "structure_is_from": "OQMD"}, {"formula": "ScMg2Zr", "space_group": "P4mm", "share_of_atoms": 0.4, "formation_energy_eV_per_atom": -0.057, "structure_is_from": "Alexandria"}, {"formula": "Sc", "share_of_atoms": 0.1}], "energy_above_that_mixture_meV_per_atom": 61}, "notes_on_the_results": {"notes": ["The formation energy is relative to hcp Sc (ferromagnetic in r²SCAN, unlike the real metal; the moments lower that metal by about 40 meV per Sc atom), hcp Mg, ω-Zr (lower in r²SCAN than its usual form) and graphite.", "No lower state came from starting with parallel or opposed spins."]}, "run_times": {"relaxation_and_ground_state": ["The learned potential PET-MAD, first guess at the structure, which DFT may not use (5 atoms): 14 s on 4 vCPUs (AMD EPYC).", "r²SCAN single point, 13 runs: from 5 s (5 atoms, 392 k-points, light settings) to 18 s (10 atoms, 160 k-points, spin-polarised, light settings) on 4 vCPUs, summing to 2.2 min.", "r²SCAN relaxation (5 atoms, 392 k-points, 5 steps): 14 s on 4 vCPUs (Intel Xeon).", "r²SCAN single point with band energies (5 atoms, 432 k-points, bands at 210 k-points): 9 s on 4 vCPUs (AMD EPYC).", "Together these used 11 vCPU-minutes."]}}